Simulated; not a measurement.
{"formula": "CdO", "space_group": "Fm-3m", "property": "surface energy and work function", "of": {"face": "(1 0 0)", "termination": "CdO, with CdO at 2.35 Å beneath it as cut"}, "method": {"name": "r²SCAN on a slab", "program": "dft", "known_error": "In our r²SCAN tests, work functions were 0.2 eV too low on average and up to 0.7 (37 faces of 16 crystals), and five elements' mean surface energies within 21% of measurement; compounds' are untested."}, "notes": ["The surface stress is rough: in our test on one face of a metal, it went from 0.8 to 1.9 N/m with the mesh and the thickness.", "The cut breaks 18.1 Cd–O (2.35 Å) bonds per nm², for the two new faces together.", "The slab is bare and stoichiometric. A learned potential (PET-OMat) chose its cut and starting positions, from which r²SCAN relaxed it. A reconstruction may have been missed, and no other thickness was tried.", "The remaining notes are on the crystal's structure and ground state.", "The gap of an oxide of Zn, Cd, In or tetravalent Sn in r²SCAN is often half the real one."], "caution": "Some of these results are doubtful; see the notes after them.", "values": {"surface_energy_J_per_m2": 0.77, "work_function_eV": null, "tensile_surface_stress_averaged_over_directions_N_per_m": 3.1, "outer_atoms_move_out_from_slab_middle_A": {"Cd": -0.02, "O": 0.0}}, "measured": ["Measured on CdO (Fm-3m): mean surface energy 0.5 J/m² (rough surface enthalpy from heat of dissolution of powder, heat of solution calorimetry)."], "structure": {"cell": {"a": 4.706}, "sites": [["Cd", "4a", 0, 0, 0], ["O", "4b", 0.5, 0.5, 0.5]], "relaxed_in": "r²SCAN", "starting_structure": "a measured one from the Crystallography Open Database", "slab": {"atoms": 14, "thickness_A": 16.5, "surface_cell": {"a": 3.33, "b": 3.33, "gamma": 90.0}}}, "ground_state": {"method": "r²SCAN", "program": "dft", "energy_above_hull_meV_per_atom": 0, "magnetic_order": "none"}, "notes_on_the_results": {"notes": ["The crystal has next to no gap, but the slab has one of 0.21 eV, and its Fermi level is taken at the middle of that. So its levels are unreliable, and aren't given as values.", "The remaining notes are on the crystal's structure and ground state.", "Learned potentials relaxed some other structures of this formula and put them higher, and DFT didn't calculate them, so one may still be lower."]}, "run_times": {"this_property": ["The learned potential PET-OMat, screening and relaxations of candidate slabs, 3 runs (at most 112 atoms): from 25 s (1 face) to 49 s (7 faces) on 16 vCPUs, summing to 1.8 min.", "r²SCAN relaxation in a fixed cell, 3 runs (cell with vacuum): from 10 s (14 atoms, 121 k-points, 3 steps) to 2.9 min (44 atoms, 42 k-points, 4 steps) on 16 vCPUs (AMD EPYC), summing to 3.9 min.", "r²SCAN single point, 3 runs: from 12 s (2 atoms, 8,092 k-points) to 30 s (4 atoms, 4,080 k-points) on 4 vCPUs (AMD EPYC), summing to 61 s.", "r²SCAN single point, 3 runs: from 23 s (24 atoms, 170 k-points, cell with vacuum) to 1.7 min (44 atoms, 90 k-points, cell with vacuum) on 16 vCPUs (AMD EPYC), summing to 2.7 min.", "r²SCAN single point with band energies, 3 runs (cell with vacuum): from 19 s (14 atoms, 289 k-points, bands at 28 k-points) to 2.6 min (44 atoms, 90 k-points, bands at 29 k-points) on 16 vCPUs (AMD EPYC), summing to 4.0 min.", "Together these used 3.4 vCPU-hours.", "These runs were for 3 cuts of its faces together."]}}